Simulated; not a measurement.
{"formula": "Sn7GeO16", "space_group": "Immm", "property": "point defect", "of": {"defect": "Sn on Ge's site"}, "method": {"name": "r²SCAN supercell at one k-point, searched from several starting structures in PBEsol, corrected for its size, and set against HSE06's band edges", "program": "VASP 6.6.1, with our DFT code for the band edges and the permittivity, and pydefect 0.10.1 for the correction", "known_error": "This sort of defect wasn't checked systematically, but donors' levels deeper than 0.1 eV were 0.4 eV from measured ones on average, and anion vacancies' 0.6 eV; formation energies were 0.5 eV off for Schottky and Frenkel pairs, nearly all in halides, and a like calculation of neutral oxygen vacancies was 0.8 eV off."}, "notes": ["Charges from +2 to −2 were calculated, in a supercell of 120 atoms whose images lie 12.3 Å apart. There, at one mean-value k-point, away from Γ, VASP relaxed 13 defect structures with PBEsol, and then, with r²SCAN, the best at each charge that the defect held. A relaxation stops, often at its first step in the second functional, once it is predicted to gain under 4 meV more in the first or 8 meV in the second, and that gain is counted. One that runs out of steps may have up to 50 meV left. The size correction (after Kumagai and Oba) uses a static permittivity of 9.9 to 13.1 by axis.", "O₂ is taken as no richer than at 1000 K and 1 bar, and all else is at 0 K.", "An electron that might trap itself beside it wasn't sought. Only the nearest neighbours are listed, so longer bonds may be left out. HSE06 often makes so wide a gap too narrow, by a few tenths of an eV or, in the widest, by over 2 eV, so levels may lie further from one edge or both than is given, and one just inside the true gap may be missed. The edges' error also passes into the formation energies of charged states, and of those with a shallow or localised carrier.", "The remaining notes are on the crystal's structure and ground state.", "The gap of an oxide of Zn, Cd, In or tetravalent Sn in r²SCAN is often half the real one."], "caution": "Some of these results are doubtful; see the notes after them.", "structure": {"cell": {"a": 6.671, "b": 6.682, "c": 12.634}, "sites": [["Sn", "2a", 0, 0, 0], ["Sn", "4i", 0, 0, 0.2544], ["Sn", "4j", 0.5, 0, 0.1233], ["Sn", "4j", 0.5, 0, 0.3765], ["Ge", "2c", 0.5, 0.5, 0], ["O", "4e", 0.3035, 0, 0], ["O", "4f", 0.2051, 0.5, 0], ["O", "8l", 0, 0.1872, 0.3849], ["O", "8l", 0, 0.1944, 0.1268], ["O", "8m", 0.3064, 0, 0.2491]], "relaxed_in": "r²SCAN", "starting_structure": "an ordered model of a disordered alloy, made by putting other elements into a structure from the Materials Project or the Crystallography Open Database and relaxing it with the learned potential PET-OMat"}, "values": {"host_band_gap_eV": 2.84, "stable_charges": [0], "transition_levels": [], "formation_energy_with_fermi_level_at_valence_band_top_eV": {"0": -0.34}, "formation_energy_with_fermi_level_in_mid_gap_eV": -0.34, "growth_for_these_energies": {"favours_the_defect": "most", "chemical_potentials_from_elements_at_0_K_eV": {"Sn": -0.15, "Ge": 0.0}, "in_equilibrium_with": ["the phases into which the crystal would decompose, in its place", "solid SnO₂ from the Materials Project"]}}, "ground_state": {"method": "r²SCAN", "program": "our DFT code", "energy_above_hull_meV_per_atom": 20, "magnetic_order": "none"}, "notes_on_the_results": {"notes": ["Its formation energy is below zero at every Fermi level, so either the crystal takes up this defect in bulk, or a competing phase that would limit it isn't listed.", "Aligned by the mean electrostatic potential, HSE06's valence-band top lies 0.90 eV below r²SCAN's, and its conduction-band bottom 0.17 eV above r²SCAN's, whose gap is 1.76 eV with the supercell's settings. These values leave out spin–orbit coupling, which hardly changes the ground state's gap. Unless it is said below, a deep level stays put while those edges move, so its depth changes by that edge's shift.", "At a charge of 0, it has 6 O at 2.06 Å, where Ge had 6 O at 1.92 to 1.97 Å. At a charge of +1 the defect has the localised hole. 76% of its orbital is on one O. The O's 3 bonds to Sn, of 2.06 Å, lengthen by 0.11 Å.", "These energies put the crystal 20 meV per atom above its competing phases of other formulas, which is within the functional's error, so it is taken as level with them, which narrows the chemical potentials' range or fixes them.", "These further numbers aren't settled. The distortion that traps the hole costs 0.99 eV, so that its light would peak at 1.73 eV.", "A hole traps itself beside it by 0.11 eV, and in the perfect crystal by 0.26 eV, so the defect hardly binds it, and the energy and levels at a charge of +1 aren't counted.", "These numbers aren't settled, and are only for information. With the Fermi level at the valence-band top, the formation energy came out at −0.45 eV at a charge of +1. A localised carrier's energy is from an orbital of the distorted cell without it, and moves with its band edge from r²SCAN to HSE06. Counted from the valence-band top, the runs put the level (+1/0) at 0.11 eV."]}, "run_times": {"this_property": ["Our DFT code, r²SCAN single point (24 atoms, 32 k-points): 11 s on 4 vCPUs (AMD EPYC).", "Our DFT code, HSE06 single point (24 atoms, 32 k-points): 51 s on 16 vCPUs (AMD EPYC).", "Our DFT code, r²SCAN single point with band energies (24 atoms, 75 k-points, bands at 4 k-points): 14 s on 4 vCPUs (AMD EPYC).", "Our DFT code, r²SCAN DFPT Γ-point phonons, permittivity and Born charges with their ground state (24 atoms, 72 k-points, further k-points of its own for the field's response): 2.2 min on 16 vCPUs (AMD EPYC).", "pydefect, finite-size charge corrections, 15 runs: 2 to 5 s each on 4 vCPUs, summing to 43 s.", "Its runs, timed or not, include those on the perfect crystal, and any on an element, but not those behind its hull of competing phases."]}}